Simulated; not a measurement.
{"fragment": "O2", "formula": "O2", "covered_by": "O*, 15 in the cell, or 12.1 a nm²", "face": "tetragonal MoSi₂(112)", "about": "Part of a network of reactions for the thermal atomic layer deposition of MoSi2 on itself. The slab was cut from the crystal at rev-vdW-DF2's lattice (a = 3.215, c = 7.867 Å), and is 8.3 Å thick, with its lowest 57% of atoms held and Si outermost. In rev-vdW-DF2 it had the lowest surface energy of 19 endings of 9 low-index faces that aren't polar, each in its smallest cell, at chemical potentials midway between those of the film's equilibria with its two neighbouring solids. In rev-vdW-DF2's tests of this slab with Cl, CO and an adatom, a finer k-mesh than the energies' moved an energy of adsorption by up to 0.02 eV (1.8%), a wider cell (where the site was the same) by 0.03 eV (2.3%), and more held layers by 0.09 eV (7.4%), where the percentages are of those energies' mean size. Its outer atoms shift off their symmetric places, in patterns that lie within 0.02 eV a cell of one another. The film is taken to be this form of the crystal, though it may grow in another, or be amorphous.", "method": "Plane-wave PAW DFT in our DFT code. rev-vdW-DF2 made the structures and vibrations, from starts that learned potentials proposed, and r²SCAN+rVV10, optB88-vdW and RPBE are single points on those structures. optB88-vdW is close kin to rev-vdW-DF2, so their agreement shows little. RPBE has no dispersion, so it binds large fragments too weakly, to the slab and to each other. A star marks what is adsorbed. Energies are electronic, with no zero-point energy unless they say so. PET-MAD ran with D3 dispersion. The slab is Mo24Si60, with its lowest 48 atoms held, in a cell of 1.24 nm² by 25 Å, with a dipole correction. Its k-mesh is 2×2 shifted for structures and 3×3 for energies, which are extrapolated from a Gaussian smearing of 0.2 eV. Each energy had a search for lower electronic states. rev-vdW-DF2's also tested for a magnet, and the other methods have spin only where it found one. In a bond or a structure the slab's atoms are marked (s) and the layer's (l), and z is from the slab's highest atom under the layer alone. Atoms count as bonded within 1.22 times the sum of their covalent radii plus 0.1 Å, and hollows of different stacking aren't told apart. Wavenumbers are with the slab held still, so by the reduced mass the stretch of a bond to one of its atoms is too low, by up to about half where that atom is much the lighter. The layer is held still too, so the stretch of a heavy atom's bond to one of its light atoms can be several times too low. The layer's copies are spectators, and whatever the equation names is added to them. Every structure has that same count, which stay whole on the slab but are arranged anew, and its energy is taken against the layer alone, as its own search arranged it, which needn't be the lowest way. What is added can squeeze the spectators into the rest of a small cell, which can cost more than on a wide face at this coverage. Only a metal atom that is added, bare or in a complex, may bond to spectators, and not if one of its ligands is their like. Any other bond to one counts as another species, and so as another step. Whether such a layer would form, or last at a process's temperature, isn't tested here.", "the_layer_alone_in_rev-vdW-DF2": {"copies_by_their_bonds": {"O to 2 Si": 9, "O to 1 Mo and 2 Si": 6}, "it_rebuilds_the_face": "It moves atoms of the slab by up to about 1.5 Å."}, "known_errors": ["Against 9 binding energies of H, O and small molecules on Ru, Rh and Ir, derived from measurements, the mean absolute error was 0.33 eV (29% of the mean size) in rev-vdW-DF2, 0.49 (43%) in r²SCAN+rVV10, 0.33 (29%) in optB88-vdW and 0.29 (25%) in RPBE. In rev-vdW-DF2, all of them were too strong. RPBE's error is mostly that of NH₃ and two alkanes, which it binds too weakly or not at all. In rev-vdW-DF2, 7 differences between them of over 0.2 eV (0.61 on average) were 25% off, and 100% had the right sign. So rev-vdW-DF2 missed our pass mark (0.2 eV and 25%, with differences under 50% off and 85% right in sign). Trends between faces are barely tested. No measured case had a halogen, a precursor or a large ligand, or was on Mo or a compound.", "That check is of clean faces. Among spectators only two values were checked, water's binding among O on Ru and CO's barrier to burning among O on Rh (with 0.44 of a layer, against the measured 0.5), and the mean absolute error was 0.18 eV (20% of the mean size) in rev-vdW-DF2, 0.33 (37%) in r²SCAN+rVV10, 0.18 (21%) in optB88-vdW and 0.27 (30%) in RPBE. These are too few for a pass.", "A lower arrangement may exist. A fragment that is no step's reactant has seldom had such a start.", "Of 161 random states and tops on covered faces, a search twice as long from another seed found one lower by over 0.1 eV for 29 (18%), by 1.12 eV at most, and only a higher one for 25. It found one for 1 of the 2 that had none.", "In 14 random cases with no spin in the narrower cells, VASP's r²SCAN+rVV10 gave the saddles' heights over their two ends within 0.008 eV of this program's on average (1.0% of their mean size), and 0.04 eV at worst."], "search": "The learned potential PET-MAD relaxed 56 starts, and then 32 changes to the lowest. The starts brought the free molecule down onto the layer or into a hole in it, or took its poses from the clean face, so a lower form may lie behind a barrier. One more had DFT's state on the clean face, held while the spectators settled. Some were set aside, as it broke up (19 starts); one of the slab's atoms left its site (3 starts). Another learned potential relaxed the lowest again. DFT relaxed 3 of the proposed structures.", "reaction": "O2(g) → O2*", "its_energy_eV": {"covered": {"rev-vdW-DF2": -2.92, "r²SCAN+rVV10": -3.04, "optB88-vdW": -3.19, "RPBE": -2.12, "range": "1.07 eV, 38% of their mean size (0.27 eV without RPBE)", "signs": "agree"}}, "in_rev-vdW-DF2": {"bonded": "O to 1 Si (×2)", "bonds_to_the_slab_Å": {"O1–Si(s)": [1.7], "O2–Si(s)": [1.7]}, "own_bonds_Å": {"O1–O2": 1.5}, "bader_charge_e": -1.6, "bader_charges_e": {"O1": -0.79, "O2": -0.81}, "work_function_eV": {"the_layer_alone": 5.82, "with_it": 6.31}, "to_the_nearest_spectators_Å": ["O2–O(l) 2.54", "O1–O(l) 2.64", "O2–O(l) 2.66"], "structure_Å": "O1 0.00 0.00 1.71; O2 1.30 -0.69 1.42; Si(s) -0.85 -0.67 0.40; Si(s) 1.81 0.10 -0.01; O(l) 3.19 -0.89 -0.27; O(l) -0.82 -2.29 0.70; O(l) 2.27 1.62 0.52"}, "notes": ["So that value says nothing of the layer's effect, and isn't given."], "doubts": ["Some of these results are doubtful; see the notes after them."], "notes_on_the_results": {"doubts": ["O2*, with the layer, moves an atom of the slab by about 1.47 Å, so it doesn't simply lie on the face as that was cut.", "In rev-vdW-DF2 1 of 3 starts of O2* didn't stay as they were. The lowest of those became 2 O*, 0.45 eV below the given state, which may be short-lived.", "On PET-MAD 21 of 56 starts of O2* broke up, so it may split where it reaches the slab, as most of those starts put it in a ready hole in the layer. Its state is only the lowest that stayed whole."]}, "run_times": ["a search for a fragment's layers with the learned potential PET-MAD (105 atoms): 2,355 s on 16 vCPUs (AMD EPYC).", "anneals by molecular dynamics, and relaxations with a learned potential, and not DFT (99 atoms): 109 s on one shared H100.", "relaxations with a learned potential, and not DFT, 2 runs (99 to 101 atoms): 1 s each on one shared H100.", "rev-vdW-DF2 relaxation of a slab in our DFT code, 8 runs (99 to 101 atoms): 56 to 1,453 s each on 16 vCPUs (AMD EPYC, Intel Xeon).", "rev-vdW-DF2 single point on a slab in our DFT code, with a search for lower electronic states, 3 runs (99 to 101 atoms): 24 to 476 s each on 16 vCPUs (AMD EPYC, Intel Xeon).", "a search for a fragment's poses with the learned potential PET-MAD (86 atoms): 412 s on 16 vCPUs (AMD EPYC).", "a search for a fragment's poses among spectators with the learned potential PET-MAD (101 atoms): 458 s on 16 vCPUs (AMD EPYC).", "a search for spectators' places around a held fragment with the learned potential PET-MAD (101 atoms): 479 s on 16 vCPUs (Intel Xeon).", "r²SCAN+rVV10 single point on a slab in our DFT code, with a search for lower electronic states, 2 runs (99 to 101 atoms): 119 to 122 s each on 16 vCPUs (AMD EPYC).", "optB88-vdW single point on a slab in our DFT code, with a search for lower electronic states, 2 runs (99 to 101 atoms): 39 to 47 s each on 16 vCPUs (AMD EPYC, Intel Xeon).", "RPBE single point on a slab in our DFT code, with a search for lower electronic states, 2 runs (99 to 101 atoms): 28 to 36 s each on 16 vCPUs (AMD EPYC).", "rev-vdW-DF2 force constants of an adsorbate by finite differences in our DFT code (101 atoms): 155 s on 16 vCPUs (AMD EPYC)."]}